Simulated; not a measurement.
{"formula": "Sr2SnTe2S2", "space_group": "P2_1/m", "property": "point defect", "of": {"defect": "S vacancy"}, "method": {"name": "r²SCAN+rVV10 supercell at one k-point, searched from several starting structures in PBEsol, corrected for its size, and set against HSE06's band edges", "program": "VASP 6.6.1, with our DFT code for the band edges and the permittivity, and pydefect 0.10.1 for the correction", "known_error": "Seven anion vacancies' levels were 0.6 eV from measured ones on average; formation energies were 0.5 eV off for Schottky and Frenkel pairs, nearly all in halides, and a like calculation of neutral oxygen vacancies was 0.8 eV off."}, "notes": ["The remaining notes are on the crystal's structure and ground state.", "Without spin–orbit coupling, a narrow gap in r²SCAN+rVV10 of a compound of Sb, Te, Hg or Tl can be too wide as well as too narrow."], "caution": "Some of these results are doubtful; see the notes after them.", "values": {"stable_charges": null, "transition_levels": null, "formation_energy_with_fermi_level_at_valence_band_top_eV": null, "formation_energy_with_fermi_level_in_mid_gap_eV": null}, "structure": {"cell": {"a": 7.359, "b": 6.994, "c": 8.563, "beta": 106.45}, "sites": [["Sr", "2e", 0.2117, 0.25, 0.0574], ["Sr", "2e", 0.1758, 0.25, 0.5411], ["Sn", "2e", 0.7519, 0.25, 0.1825], ["Te", "2e", 0.5975, 0.25, 0.4313], ["Te", "2e", 0.5726, 0.25, 0.8619], ["S", "4f", 0.012, 0.4976, 0.7614]], "relaxed_in": "r²SCAN+rVV10", "starting_structure": "a guess, made by putting other elements into a known structure and scaling its cell"}, "ground_state": {"method": "r²SCAN+rVV10", "program": "our DFT code", "energy_above_hull_meV_per_atom": 85, "magnetic_order": "none"}, "notes_on_the_results": {"notes": ["By its imaginary polar vibration the perfect crystal would distort at 0 K, and these numbers are for the undistorted form.", "Charges from +2 to 0 were calculated, in a supercell of 56 atoms whose images lie 11.9 Å apart. There, at one mean-value k-point, away from Γ, VASP relaxed four defect structures with PBEsol, and then, with r²SCAN+rVV10, the best at each charge that the defect held. A relaxation stops, often at its first step in the second functional, once it is predicted to gain under 4 meV more in the first or 8 meV in the second, and that gain is counted. One that runs out of steps may have up to 50 meV left. The size correction (after Kumagai and Oba) uses a static permittivity taken as 13 to 50 by axis. In our DFT code's perturbation theory with r²SCAN a polar vibration is imaginary, at 21i cm⁻¹, so the crystal has no static permittivity of its own, and that vibration is taken as real and very soft.", "The band edges are HSE06's, by our DFT code, 0.9 eV apart. Aligned by the mean electrostatic potential, HSE06's valence-band top lies 0.25 eV below r²SCAN+rVV10's, and its conduction-band bottom 0.13 eV above r²SCAN+rVV10's, whose gap is 0.56 eV with the supercell's settings. These values leave out spin–orbit coupling, which narrows the ground state's gap by 0.06 eV. Unless it is said below, a deep level stays put while those edges move, so its depth changes by that edge's shift.", "The defect's levels aren't settled, since at a charge of +2 the whole cell rearranged. Started from the same rearrangement, the perfect supercell falls by 0.27 eV in PBEsol, so at the search's rough settings the crystal itself isn't stable.", "The study goes on without counting those runs of the defect, so none of the numbers below is settled. That leaves no calculated state at a charge of +2, though one there may be stable. It may lie far lower, so any formation energy below may be far too high, and any charge beyond those that were calculated is a guess. Started from the distortion around one of the defect's states, the perfect supercell falls by 0.21 eV in PBEsol, and each state's energy may hold a gain of that kind. The states that are counted give no level in the gap.", "At a charge of 0, its nearest Sn (at first 2.43 Å away) moves about 0.6 Å inwards.", "Formation energy, not settled: 0.92 eV with the Fermi level in mid-gap (0.92 eV at the valence-band top and 0.92 eV at the conduction-band bottom), under the conditions of growth that favour the defect most, with a chemical potential, counted from the element at 0 K, of −0.90 eV for S, in equilibrium with elemental Te, solid SrS from the Materials Project and solid SrTe from the Materials Project. Under the conditions that favour it least, it costs 0.33 eV more. These energies put the crystal 85 meV per atom above its competing phases of other formulas, so it is taken as level with them, which narrows the chemical potentials' range or fixes them.", "At a charge of +2 at least one starting structure didn't settle, or rearranged the whole cell, and is left out. No run was made at a negative charge, since the search stops where PBEsol shows no level of the defect's own for more electrons, so such a state isn't ruled out.", "These further numbers aren't settled. A state at a charge of +2 isn't counted, since the whole cell rearranged, and some of the charge is in a band. If it is counted, then by r²SCAN+rVV10's own states, at +2 and 0, the uncounted state at a charge of +2 misses being stable by 0.51 eV. A carrier in a wide orbital is counted from its band edge there, and moves with it from r²SCAN to HSE06. The energy of so spread a hole depends on the cell. At its one k-point, the perfect crystal's highest filled level lies 0.22 eV below the valence-band top. A rearranged cell's energy may include the 0.27 eV that the perfect supercell gains too.", "The remaining notes are on the crystal's structure and ground state.", "The crystal's relaxation moved far from the starting structure."]}, "run_times": {"this_property": ["Our DFT code, r²SCAN single point (14 atoms, 24 k-points): 14 s on 4 vCPUs (AMD EPYC).", "Our DFT code, r²SCAN single point (14 atoms, 96 k-points): 10 s on 16 vCPUs (AMD EPYC).", "Our DFT code, r²SCAN single point with band energies, 3 runs (14 atoms, 60 k-points): from 9 s (bands at 22 k-points) to 27 s (bands at 127 k-points) on 16 vCPUs (AMD EPYC), summing to 47 s.", "Our DFT code, r²SCAN single point with band energies (14 atoms, 60 k-points, bands at 11 k-points): 22 s on 4 vCPUs (AMD EPYC).", "Our DFT code, HSE06 single point with band energies (14 atoms, 36 k-points, bands at 2 k-points): 2.0 min on 32 vCPUs (Intel Xeon).", "Our DFT code, r²SCAN single point with band energies (14 atoms, 48 k-points, bands at 4 k-points): 23 s on 4 vCPUs (Intel Xeon).", "Our DFT code, r²SCAN DFPT Γ-point phonons, permittivity and Born charges with their ground state (14 atoms, 60 k-points, 252-point k-mesh for the density and further k-points of its own for the field's response): 14 min on 16 vCPUs (Intel Xeon).", "Our DFT code, r²SCAN DFPT Γ-point phonons with their ground state (14 atoms, 210 k-points): 3.2 min on 16 vCPUs (Intel Xeon).", "pydefect, finite-size charge corrections, 4 runs: 2 to 7 s each on 4 vCPUs, summing to 16 s.", "Its runs, timed or not, include those on the perfect crystal, and any on an element, but not those behind its hull of competing phases."]}}